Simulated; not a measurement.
{"formula": "Li2Mg3TiO6", "space_group": "C2/m", "property": "spin–orbit splittings at the band edges", "method": {"name": "r²SCAN with spin–orbit coupling", "program": "dft", "known_error": "In our tests on 11 semiconductors with no atom heavier than tellurium, r²SCAN's split-off energies were typically 5% under the measured ones (in Carrier and Wei, arXiv:cond-mat/0403409), while its gaps are usually too narrow, and its spin splittings have had only one test against measurement (Sakano et al., arXiv:1205.3005)."}, "notes": ["The bands, and so the gap, were made self-consistent with spin–orbit coupling, with no atom moved.", "The crystal has an inversion, which with time reversal keeps every level twofold, so no band's spins are split.", "Coordinates of k are in the reciprocal axes of the conventional cell.", "The remaining notes are on the crystal's structure and ground state.", "In a wide-gap oxide of Ti, V, Nb, Ta, Mo or W, the gap in r²SCAN is typically 0 to 15% below the measured edge of absorption, by our tests."], "structure": {"cell": {"a": 5.117, "b": 8.833, "c": 5.055, "beta": 109.91}, "sites": [["Li", "4g", 0, 0.1644, 0], ["Mg", "2c", 0, 0, 0.5], ["Mg", "4h", 0, 0.328, 0.5], ["Ti", "2b", 0, 0.5, 0], ["O", "4i", 0.2694, 0, 0.2416], ["O", "8j", 0.2407, 0.3427, 0.2519]], "relaxed_in": "r²SCAN", "starting_structure": "a calculated one from the Alexandria database"}, "values": {"r²SCAN_gap_without_the_coupling_eV": 3.51, "r²SCAN_gap_with_the_coupling_eV": 3.5, "valence_top_at": "Γ", "conduction_bottom_at": "zone-boundary point k = (0, 1, 0)", "valence_spin_splitting_meV": 0, "valence_spin_splitting_coefficient_α_eV_Å": 0, "conduction_spin_splitting_meV": 0, "conduction_spin_splitting_coefficient_α_eV_Å": 0}, "ground_state": {"method": "r²SCAN", "program": "dft", "energy_above_hull_meV_per_atom": 21, "magnetic_order": "none"}, "notes_on_the_results": {"notes": ["Without the coupling, the valence edge at Γ has three levels within 112 meV. With it, the second pair of levels there lies 51 meV lower than the first, and the third 120 meV lower. The closest fit to one threefold level has a split-off energy of 38 meV. That doesn't count as a value, since unrelated levels can fit so small an energy by chance.", "Without the coupling, the conduction edge isn't a threefold level that lies clear of the other bands, so it gets no split-off energy."]}, "run_times": {"this_property": ["r²SCAN+SOC single point with band energies (12 atoms, 100 k-points, with a search for the band edges over many further k-points): 9 s on 16 vCPUs (Intel Xeon)."]}}